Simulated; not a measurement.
{"series": "ZrO2 with 2n Sc on cation sites and n anion vacancies, in a cell of 32 formula units, as a (001) film at -2% strain", "what_changes": "the number n", "about": "These values are gathered from the members' own records, and the series may have further members that aren't given here. A pair of members is compared in the methods that have both. The methods disagree on it if two put it in opposite orders, each by more than any stated margin, and it's otherwise too close to tell if one is within that margin. Signs are counted likewise. A percentage is null where the mean size is within the margin. Agreement between methods doesn't show that they're right.", "quantities": [{"quantity": "the monoclinic (P2₁/c) phase's energy over that of the polar phase in the film's named orientation, in meV per formula unit", "methods_and_checks": ["DFT, from structures that the learned potential PET-MAD proposed. Each semilocal functional has its own relaxations, and any other method is a single point on those of r²SCAN+rVV10. A film is a bulk cell, strained from its own composition's stress-free polar phase. This phase takes its lowest orientation on that plane in r²SCAN+rVV10, while the polar one that it's set against isn't turned. The other methods mostly keep that orientation, which needn't be their lowest. The nearest checks against measurements follow, for r²SCAN+rVV10. The tetragonal phase's energy over the monoclinic's at 0 K, against the heats of that change in hot HfO2 and ZrO2: 28% too high on 2 values (mark 30%); the change is 98% off. This missed our marks. Whether the dopants with which one lab found a high remanent polarisation (Y, La, Sr, Ba, Nd, Sm and Er) favour polar over monoclinic HfO2, at 6.25%, more than those with a low one (Al, Ga, In, Mg, Co and Ni): 42 of 42 pairs go the right way. This met our marks. The order within either group wasn't tested. Which way HfO2's phases move with more Y, Sr, Ba, Mg or Ce, against experiment: 5 of 6 go the right way. This met our marks. The wrong one is Mg's."], "members": [{"member": "n = 0 (Zr32O64)", "r²SCAN+rVV10": -26.5, "r²SCAN": -41.6, "PBEsol": -42.6, "LDA": -28.9, "HSE06": -49.4, "RPA@r²SCAN": -27.8}, {"member": "n = 1 (Zr30Sc2O63)", "r²SCAN": -38.9, "PBEsol": -39.3, "LDA": -25.6, "HSE06": -47.4}, {"member": "n = 2 (Zr28Sc4O62)", "note": "The polar phase isn't kept in LDA. Its own record lists a doubt. The cell that is listed as the polar phase is strongly distorted, and lies 31% of the way to the tetragonal phase.", "r²SCAN": -24.4, "PBEsol": -21.9, "HSE06": -32.4}]}, {"quantity": "the tetragonal (P4₂/nmc) phase's energy over that of the polar phase in the film's named orientation, in meV per formula unit", "methods_and_checks": ["DFT, from structures that the learned potential PET-MAD proposed. Each semilocal functional has its own relaxations, and any other method is a single point on those of r²SCAN+rVV10. A film is a bulk cell, strained from its own composition's stress-free polar phase. This phase takes its lowest orientation on that plane in r²SCAN+rVV10, while the polar one that it's set against isn't turned. The other methods mostly keep that orientation, which needn't be their lowest. The nearest checks against measurements follow, for r²SCAN+rVV10. The tetragonal phase's energy over the monoclinic's at 0 K, against the heats of that change in hot HfO2 and ZrO2: 28% too high on 2 values (mark 30%); the change is 98% off. This missed our marks. Whether the dopants with which one lab found a high remanent polarisation (Y, La, Sr, Ba, Nd, Sm and Er) favour polar over monoclinic HfO2, at 6.25%, more than those with a low one (Al, Ga, In, Mg, Co and Ni): 42 of 42 pairs go the right way. This met our marks. The order within either group wasn't tested. Which way HfO2's phases move with more Y, Sr, Ba, Mg or Ce, against experiment: 5 of 6 go the right way. This met our marks. The wrong one is Mg's."], "members": [{"member": "n = 0 (Zr32O64)", "r²SCAN+rVV10": 18.0, "r²SCAN": 23.3, "PBEsol": 15.4, "LDA": -4.6, "HSE06": 22.2, "RPA@r²SCAN": 14.2}, {"member": "n = 1 (Zr30Sc2O63)", "r²SCAN+rVV10": -1.3, "r²SCAN": 6.3, "PBEsol": -2.0, "HSE06": 5.5}, {"member": "n = 2 (Zr28Sc4O62)", "note": "The polar phase isn't kept in LDA. Its own record lists a doubt. The cell that is listed as the polar phase is strongly distorted, and lies 31% of the way to the tetragonal phase.", "r²SCAN": -20.0, "PBEsol": -25.7, "HSE06": -19.6}]}, {"quantity": "the best-oriented polar phase's energy over that of the polar phase in the film's named orientation, in meV per formula unit", "methods_and_checks": ["DFT, from structures that the learned potential PET-MAD proposed. Each semilocal functional has its own relaxations, and any other method is a single point on those of r²SCAN+rVV10. A film is a bulk cell, strained from its own composition's stress-free polar phase. This phase takes its lowest orientation on that plane in r²SCAN+rVV10, while the polar one that it's set against isn't turned. The other methods mostly keep that orientation, which needn't be their lowest. The nearest checks against measurements follow, for r²SCAN+rVV10. The tetragonal phase's energy over the monoclinic's at 0 K, against the heats of that change in hot HfO2 and ZrO2: 28% too high on 2 values (mark 30%); the change is 98% off. This missed our marks. Whether the dopants with which one lab found a high remanent polarisation (Y, La, Sr, Ba, Nd, Sm and Er) favour polar over monoclinic HfO2, at 6.25%, more than those with a low one (Al, Ga, In, Mg, Co and Ni): 42 of 42 pairs go the right way. This met our marks. The order within either group wasn't tested. Which way HfO2's phases move with more Y, Sr, Ba, Mg or Ce, against experiment: 5 of 6 go the right way. This met our marks. The wrong one is Mg's."], "members": [{"member": "n = 0 (Zr32O64)", "r²SCAN+rVV10": -23.3, "r²SCAN": -21.9, "PBEsol": -22.2, "LDA": -24.1, "HSE06": -19.8, "RPA@r²SCAN": -14.3}, {"member": "n = 1 (Zr30Sc2O63)", "r²SCAN+rVV10": -25.1, "r²SCAN": -23.8, "PBEsol": -24.0, "LDA": -25.9, "HSE06": -22.3}, {"member": "n = 2 (Zr28Sc4O62)", "note": "The polar phase isn't kept in LDA. Its own record lists a doubt. The cell that is listed as the polar phase is strongly distorted, and lies 31% of the way to the tetragonal phase.", "r²SCAN": -23.5, "PBEsol": -22.7, "HSE06": -23.0}]}, {"quantity": "the polar phase's gap, in eV", "methods_and_checks": ["DFT, from structures that the learned potential PET-MAD proposed. Each semilocal functional has its own relaxations, and any other method is a single point on those of r²SCAN+rVV10. A film is a bulk cell, strained from its own composition's stress-free polar phase. The gap counts a defect's level. The nearest checks against measurements follow. The HSE06 gap, against a film of Hf0.5Zr0.5O2: 6% too high on 1 value (mark 10%). This met our marks."], "members": [{"member": "n = 0 (Zr32O64)", "r²SCAN+rVV10": 4.37, "r²SCAN": 4.37, "PBEsol": 3.82, "LDA": 3.86, "HSE06": 5.49, "G₀W₀@r²SCAN": 5.78}, {"member": "n = 1 (Zr30Sc2O63)", "r²SCAN+rVV10": 3.78, "r²SCAN": 3.85, "PBEsol": 3.38, "LDA": 3.36, "HSE06": 4.91}, {"member": "n = 2 (Zr28Sc4O62)", "note": "The polar phase isn't kept in LDA. Its own record lists a doubt. The cell that is listed as the polar phase is strongly distorted, and lies 31% of the way to the tetragonal phase.", "r²SCAN+rVV10": 4.13, "r²SCAN": 4.13, "PBEsol": 3.64, "HSE06": 5.27}], "agreement": {"margin": 0.03, "all methods": {"on_each_member's_sign": {"agree": 3, "disagree": 0}, "on_each_pair's_order": {"agree": 3, "disagree": 0}}, "r²SCAN against r²SCAN+rVV10": {"on_each_member's_sign": {"agree": 3, "disagree": 0}, "on_each_pair's_order": {"agree": 3, "disagree": 0}, "mean_difference": 0.0233, "mean_absolute_difference_as_percent_of_the_mean_size": 0.6, "mean_absolute_difference_in_changes_between_members_as_percent_of_their_mean_size": 11.9}, "PBEsol against r²SCAN+rVV10": {"on_each_member's_sign": {"agree": 3, "disagree": 0}, "on_each_pair's_order": {"agree": 3, "disagree": 0}, "mean_difference": -0.48, "mean_absolute_difference_as_percent_of_the_mean_size": 11.7, "mean_absolute_difference_in_changes_between_members_as_percent_of_their_mean_size": 25.4}, "HSE06 against r²SCAN+rVV10": {"on_each_member's_sign": {"agree": 3, "disagree": 0}, "on_each_pair's_order": {"agree": 3, "disagree": 0}, "mean_difference": 1.13, "mean_absolute_difference_as_percent_of_the_mean_size": 27.6, "mean_absolute_difference_in_changes_between_members_as_percent_of_their_mean_size": 3.4}, "LDA against r²SCAN+rVV10": {"on_each_member's_sign": {"agree": 2, "disagree": 0}, "on_each_pair's_order": {"agree": 1, "disagree": 0}, "mean_difference": -0.465, "mean_absolute_difference_as_percent_of_the_mean_size": 11.4, "mean_absolute_difference_in_changes_between_members_as_percent_of_their_mean_size": 15.3}}}, {"quantity": "the barrier to uniform reversal by the tetragonal structure, in meV per formula unit", "methods_and_checks": ["DFT, from structures that the learned potential PET-MAD proposed. Each semilocal functional has its own relaxations, and any other method is a single point on those of r²SCAN+rVV10. A film is a bulk cell, strained from its own composition's stress-free polar phase. A barrier is its top over the starting state, so it leaves out the larger climb from any lower structure on the way. Barriers have no measured values. The nearest checks against measurements follow, for r²SCAN+rVV10. The steepest slope of a uniform reversal's energy against its polarisation, on the route where it's least, against the coercive fields along c of (111) HfO2 films with Ce, Y or Zr: 7.7 times as large on 5 values (mark 50%). This missed our marks. Films switch by nuclei and moving walls."], "members": [{"member": "n = 0 (Zr32O64)", "r²SCAN+rVV10": 46.6, "r²SCAN": 45.4, "PBEsol": 43.5, "LDA": 38.8, "HSE06": 42.7, "RPA@r²SCAN": 47.1}, {"member": "n = 1 (Zr30Sc2O63)", "r²SCAN+rVV10": 31.2, "r²SCAN": 31.7, "PBEsol": 29.2, "LDA": 23.3, "HSE06": 29.5}, {"member": "n = 2 (Zr28Sc4O62)", "note": "The polar phase isn't kept in LDA. Its own record lists a doubt. The cell that is listed as the polar phase is strongly distorted, and lies 31% of the way to the tetragonal phase. In r²SCAN+rVV10 the band by the tetragonal structure passes through a structure 24 meV per formula unit below both polar states. The barrier that is given counts from the start, and the climb out of that structure is larger.", "r²SCAN": 10.2, "PBEsol": 7.2, "HSE06": 8.7}]}, {"quantity": "the barrier to uniform reversal across the cation planes, in meV per formula unit", "methods_and_checks": ["DFT, from structures that the learned potential PET-MAD proposed. Each semilocal functional has its own relaxations, and any other method is a single point on those of r²SCAN+rVV10. A film is a bulk cell, strained from its own composition's stress-free polar phase. A barrier is its top over the starting state, so it leaves out the larger climb from any lower structure on the way. Barriers have no measured values. The nearest checks against measurements follow, for r²SCAN+rVV10. The steepest slope of a uniform reversal's energy against its polarisation, on the route where it's least, against the coercive fields along c of (111) HfO2 films with Ce, Y or Zr: 7.7 times as large on 5 values (mark 50%). This missed our marks. Films switch by nuclei and moving walls."], "members": [{"member": "n = 0 (Zr32O64)", "note": "Its own record lists a doubt. In LDA the band across the cation planes settled on another way than in r²SCAN+rVV10, so its top (114.5 meV per formula unit) isn't counted as this route's barrier.", "r²SCAN+rVV10": 123.2, "r²SCAN": 132.4, "PBEsol": 130.0, "HSE06": 152.2, "RPA@r²SCAN": 143.8}, {"member": "n = 1 (Zr30Sc2O63)", "note": "Its own record lists a doubt. In LDA the band across the cation planes settled on another way than in r²SCAN+rVV10, so its top (118.3 meV per formula unit) isn't counted as this route's barrier. In r²SCAN+rVV10 the band across the cation planes turns sharply at its highest image, which thus wasn't climbing when the band ended. So that barrier is only that image's height, and may be no saddle's.", "r²SCAN+rVV10": 119.1, "r²SCAN": 129.0, "PBEsol": 118.7, "HSE06": 146.2}, {"member": "n = 2 (Zr28Sc4O62)", "note": "No value, as the reversed state relaxed to a structure nearer to the tetragonal phase."}], "agreement": {"margin": 2.0, "all methods": {"on_each_member's_sign": {"agree": 2, "disagree": 0}, "on_each_pair's_order": {"agree": 1, "disagree": 0}}, "r²SCAN against r²SCAN+rVV10": {"on_each_member's_sign": {"agree": 2, "disagree": 0}, "on_each_pair's_order": {"agree": 1, "disagree": 0}, "mean_difference": 9.55, "mean_absolute_difference_as_percent_of_the_mean_size": 7.9, "mean_absolute_difference_in_changes_between_members_as_percent_of_their_mean_size": 17.1}, "PBEsol against r²SCAN+rVV10": {"on_each_member's_sign": {"agree": 2, "disagree": 0}, "on_each_pair's_order": {"agree": 1, "disagree": 0}, "mean_difference": 3.2, "mean_absolute_difference_as_percent_of_the_mean_size": 3.0, "mean_absolute_difference_in_changes_between_members_as_percent_of_their_mean_size": 175.6}, "HSE06 against r²SCAN+rVV10": {"on_each_member's_sign": {"agree": 2, "disagree": 0}, "on_each_pair's_order": {"agree": 1, "disagree": 0}, "mean_difference": 28.0, "mean_absolute_difference_as_percent_of_the_mean_size": 23.2, "mean_absolute_difference_in_changes_between_members_as_percent_of_their_mean_size": 46.3}}}, {"quantity": "the barrier on the lowest free path found, in meV per formula unit", "methods_and_checks": ["DFT, from structures that the learned potential PET-MAD proposed. Each semilocal functional has its own relaxations, and any other method is a single point on those of r²SCAN+rVV10. A film is a bulk cell, strained from its own composition's stress-free polar phase. A barrier is its top over the starting state, so it leaves out the larger climb from any lower structure on the way. On a free path the rows of atoms needn't reverse in step, so its barrier depends on the cell's size. The main method is r²SCAN+rVV10. The other methods have only the saddle that is highest in the main one. Barriers have no measured values. The nearest checks against measurements follow, for r²SCAN+rVV10. The steepest slope of a uniform reversal's energy against its polarisation, on the route where it's least, against the coercive fields along c of (111) HfO2 films with Ce, Y or Zr: 7.7 times as large on 5 values (mark 50%). This missed our marks. Films switch by nuclei and moving walls."], "members": [{"member": "n = 0 (Zr32O64)", "note": "Its own record lists a doubt. In PET-MAD the free path passes through a structure 31 meV per formula unit below both polar states. The barrier that is given counts from the start, and the climb out of that structure is larger.", "r²SCAN+rVV10": 27.7, "r²SCAN": 27.8, "PBEsol": 25.8, "LDA": 29.5, "HSE06": 31.3}, {"member": "n = 1 (Zr30Sc2O63)", "note": "Its own record lists a doubt. In PET-MAD the free path passes through a structure 35 meV per formula unit below both polar states. The barrier that is given counts from the start, and the climb out of that structure is larger.", "r²SCAN+rVV10": 26.1, "r²SCAN": 25.8, "PBEsol": 24.5, "HSE06": 28.8}, {"member": "n = 2 (Zr28Sc4O62)", "note": "The polar phase isn't kept in LDA. Its rows are in step at its top. Not every route had a reversed state to search towards. Its own record lists a doubt. The cell that is listed as the polar phase is strongly distorted, and lies 31% of the way to the tetragonal phase. In PET-MAD the free path passes through a structure 13 meV per formula unit below both polar states. The barrier that is given counts from the start, and the climb out of that structure is larger.", "r²SCAN": 8.7, "PBEsol": 6.9}]}, {"quantity": "the polarisation that reverses by the tetragonal structure, in μC/cm²", "methods_and_checks": ["DFT, from structures that the learned potential PET-MAD proposed. Each semilocal functional has its own relaxations, and any other method is a single point on those of r²SCAN+rVV10. A film is a bulk cell, strained from its own composition's stress-free polar phase. The nearest checks against measurements follow, for r²SCAN+rVV10. The polarisation by the tetragonal route, against spontaneous ones inferred from Y-doped HfO2 films: 12% off on 3 values (mark 20%). This met our marks. That polarisation, against √3 times the remanent one of (111) HfO2 films with Ce, Y or Zr: 2.1 times as large on 5 values (mark 20%); the changes are 46% off; 2 of 2 go the right way. This missed our marks. A remanent value counts only the part of a film that is polar and switches."], "members": [{"member": "n = 0 (Zr32O64)", "r²SCAN+rVV10": 60.7, "r²SCAN": 59.1, "PBEsol": 61.0, "LDA": 62.0}, {"member": "n = 1 (Zr30Sc2O63)", "r²SCAN+rVV10": 55.7, "r²SCAN": 54.4, "PBEsol": 56.1, "LDA": 56.6}, {"member": "n = 2 (Zr28Sc4O62)", "note": "The polar phase isn't kept in LDA. Its own record lists a doubt. The cell that is listed as the polar phase is strongly distorted, and lies 31% of the way to the tetragonal phase.", "r²SCAN": 40.0, "PBEsol": 37.9}]}, {"quantity": "the polarisation that reverses across the cation planes, in μC/cm²", "methods_and_checks": ["DFT, from structures that the learned potential PET-MAD proposed. Each semilocal functional has its own relaxations, and any other method is a single point on those of r²SCAN+rVV10. A film is a bulk cell, strained from its own composition's stress-free polar phase. The nearest checks against measurements follow, for r²SCAN+rVV10. The polarisation by the tetragonal route, against spontaneous ones inferred from Y-doped HfO2 films: 12% off on 3 values (mark 20%). This met our marks. That polarisation, against √3 times the remanent one of (111) HfO2 films with Ce, Y or Zr: 2.1 times as large on 5 values (mark 20%); the changes are 46% off; 2 of 2 go the right way. This missed our marks. A remanent value counts only the part of a film that is polar and switches."], "members": [{"member": "n = 0 (Zr32O64)", "r²SCAN+rVV10": 64.4, "r²SCAN": 65.3, "PBEsol": 64.7, "LDA": 65.6}, {"member": "n = 1 (Zr30Sc2O63)", "r²SCAN+rVV10": 65.1, "r²SCAN": 65.8, "PBEsol": 65.3, "LDA": 66.8}, {"member": "n = 2 (Zr28Sc4O62)", "note": "No value, as the reversed state relaxed to a structure nearer to the tetragonal phase."}], "agreement": {"margin": 0.3, "all methods": {"on_each_member's_sign": {"agree": 2, "disagree": 0}, "on_each_pair's_order": {"agree": 1, "disagree": 0}}, "r²SCAN against r²SCAN+rVV10": {"on_each_member's_sign": {"agree": 2, "disagree": 0}, "on_each_pair's_order": {"agree": 1, "disagree": 0}, "mean_difference": 0.8, "mean_absolute_difference_as_percent_of_the_mean_size": 1.2, "mean_absolute_difference_in_changes_between_members_as_percent_of_their_mean_size": 28.6}, "PBEsol against r²SCAN+rVV10": {"on_each_member's_sign": {"agree": 2, "disagree": 0}, "on_each_pair's_order": {"agree": 1, "disagree": 0}, "mean_difference": 0.25, "mean_absolute_difference_as_percent_of_the_mean_size": 0.4, "mean_absolute_difference_in_changes_between_members_as_percent_of_their_mean_size": 14.3}, "LDA against r²SCAN+rVV10": {"on_each_member's_sign": {"agree": 2, "disagree": 0}, "on_each_pair's_order": {"agree": 1, "disagree": 0}, "mean_difference": 1.45, "mean_absolute_difference_as_percent_of_the_mean_size": 2.2, "mean_absolute_difference_in_changes_between_members_as_percent_of_their_mean_size": 71.4}}}]}